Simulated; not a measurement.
{"formula": "Y2Cu4ZnGe3", "space_group": "P-4m2", "property": "optical response and colour of a metal", "method": {"name": "r²SCAN", "program": "dft", "known_error": "In our tests on 21 metals, its reflectance near 633 nm missed the measured one by 4 percentage points in the median, but by 19 to 28 in copper, TiN and AuAl₂, and in an earlier test by 38 in VN."}, "notes": ["The spectrum is that of independent particles, without local fields or spin–orbit coupling. The free electrons' damping isn't calculated, but taken as 0.1 eV. The transitions between bands are smeared by 0.1 eV, and their lifetimes, which would smooth peaks and dips, are left out.", "A reflectance is a flat surface's at normal incidence, and the colour is that of its mirror reflection in daylight. They and ε are means over polarisations. The film is free-standing and has that mean ε, and the sunlight is AM1.5G. The sphere is far smaller than the wavelength, and a value for a range is a mean over photon energy.", "r²SCAN puts the filled d bands of Cu too high, so any transitions from them begin too low, in a true metal by some tenths of an eV.", "The lowest plasmon is taken as the first energy at which ε₁ rises through zero with an ε₂ under 2, or under 5 if that zero is sharp. The strongest peak of energy loss can lie far higher. Over 8 eV ε₁ often grazes zero, so the plasmon can be many eV wide, and another zero could have counted. Its energy hasn't been tested against measurement."], "values": {"unscreened_plasma_energy_of_free_electrons_eV": 4.96, "least_unscreened_plasma_energy_over_polarisations_eV": 4.45, "polarisation_of_plasmon_and_onset": "across c", "lowest_plasmon_eV": 15.22, "interband_onset_eV": null, "reflectance_percent": {"450 nm": 47, "550 nm": 47, "633 nm": 46, "650 nm": 48}, "permittivity_at_633_nm": {"ε1": -0.04, "ε2": 12}, "interband_ε2": {"0.5 eV": 77, "0.75 eV": 42, "1 eV": 26, "1.25 eV": 18, "1.5 eV": 14, "2 eV": 12, "3 eV": 12, "5 eV": 8.3}, "plasmonic_quality_−ε1/ε2_at_633_nm": 0.0, "colour_CIELAB": {"L*": 73, "a*": 0, "b*": 0, "C*": 0}, "sunlight_absorbed_by_an_opaque_piece_percent": 41, "daylight_through_a_10_nm_film_percent": 32, "width_of_hyperbolic_range_eV": 0.0, "absorption_of_a_small_sphere_in_water_um2_per_um3": {"400 to 700 nm": 18, "700 to 1350 nm": 7.3}, "mean_interband_ε2_from_800_to_2500_nm": 32}, "structure": {"cell": {"a": 4.028, "c": 10.188}, "sites": [["Y", "2g", 0, 0.5, 0.245], ["Cu", "1a", 0, 0, 0], ["Cu", "1b", 0.5, 0.5, 0], ["Cu", "2g", 0, 0.5, 0.6353], ["Zn", "1c", 0.5, 0.5, 0.5], ["Ge", "1d", 0, 0, 0.5], ["Ge", "2g", 0, 0.5, 0.8651]], "relaxed_in": "r²SCAN", "starting_structure": "a calculated one from the Alexandria database"}, "ground_state": {"method": "r²SCAN", "program": "dft", "energy_above_hull_meV_per_atom": 18, "magnetic_order": "none"}, "notes_on_the_results": {"notes": ["The free electrons' plasma energy is 4.96 eV (5.2 across c and 4.5 along c). The plasmon is given for light polarised across c, where the crystal conducts best. That polarisation's ε₁ first rises through zero at 1.78 eV, but with an ε₂ of 14 that is too damped to count as a plasmon. The lowest zero that is sharp, or has little loss, is the plasmon at 15.22 eV.", "For light polarised across c, the ε₂ of the transitions between bands is already over 1 at 0.3 eV, the lowest energy that is looked at, so no onset is given. A clear window, in which it stays under 1 just above the plasmon, is looked for only where the plasmon lies under 5 eV.", "At 633 nm, by axis, ε is 1.0 + 14i across c and −2.2 + 10i along c.", "The absorption of a small sphere of it in water has no strong, clear peak between 0.5 and 5 eV, but rises to 63 μm² per μm³ by 5 eV. The sphere's plasmon needs ε₁ near −3.5 and a small ε₂.", "From 1.79 eV to 2.35 eV, ε₁ is negative for one polarisation and positive for another, and that is the widest of several such stretches. But to count as hyperbolic it has to be larger in size than ε₂ in both, and no such range is 0.05 eV wide. Within that stretch it comes nearest at 2.02 eV, where ε is 1.8 + 14i across c and −1.4 + 10i along c."]}, "run_times": {"this_property": ["r²SCAN single point with independent-particle optics (10 atoms, 384 k-points, 192-point k-mesh for the optics, 138 bands, k·p interpolation between the k-points): 90 s on 4 vCPUs (AMD EPYC)."]}}